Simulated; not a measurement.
{"material": "amorphous SiO₂/largely crystalline HfO₂ with an oxide layer of 75% Be and 25% Ga", "family": "dipole layers between amorphous silica and largely crystalline hafnia", "design": {"dopant": "Ga", "codopant": "Be", "share": 75}, "added_cations_1e14_per_cm2": {"Be": 5.44, "Ga": 1.81}, "method": "Learned potentials made this structure. NEP89 quenched the two films, and PET-MAD relaxed them, and then, with every mass set to 25 u, melted the middle of the stack at 5000 K, held it at 3200 K for 4.5 ps, cooled it to 1400 K in 9 ps and then to 100 K, and relaxed it. r²SCAN at 500 eV (PAW, Γ point, dipole correction) then relaxed it for up to 12 steps, towards 0.12 eV/Å. Atoms tagged 0 stayed where the potentials put them, and those tagged 2 moved as one body. The undoped stacks' and crystalline oxides' values were calculated beforehand in the DFT code, with the same PAW files. A threshold shift is the vacuum step of a blank, which is the same stack with a layer of HfO₂, less this stack's.", "check_against_measurements": "This method missed its check: for six elements, differences between mean shifts were 0.32 V off, where 0.25 was allowed and predicting no change gives 0.44. That supports a large change's direction, and not its size. The other quantities are unchecked. No measured shift was compared for Be. No measured shift was compared for Ga.", "limits": "There is no silicon channel, gate metal or fixed charge, and the layer was put at the interface by hand. The potentials have no explicit long-range electrostatics. PET-MAD's energies favour large dipoles more than r²SCAN's do, so it probably exaggerates differences between layers. The slab's free faces can set its gap. The melt's height is fixed by an assumed volume for each oxide, which the added thickness mostly repeats.", "note": "This is one small glass. Its step scatters from glass to glass by 0.6 to 1.2 V, depending on the layer, so only the mean of many is a prediction. A state's shares are as the DFT code divides it among the atoms, and another division would give other shares.", "zero_of_the_shifts": "The blank only adds HfO₂ to HfO₂, which should shift nothing, yet its vacuum step lies 0.26 ± 0.05 V from that of the stack with no layer, for an unknown cause. So the zero of these shifts is unsure by about that much, and those from the blank were mostly more negative than the measured ones.", "threshold_shift_of_all_cells_V": {"mean": 0.144, "standard_error": 0.078, "cells": 127, "mean_from_the_stack_with_no_layer": 0.412}, "r2SCAN": {"vacuum_step_hafnia_less_silica_eV": -1.639, "slab_gap_eV": 4.029, "highest_filled_state_shares": {"O": 0.95, "Si": 0.03, "Hf": 0.0, "Be": 0.02, "Ga": 0.0}, "lowest_empty_state_shares": {"O": 0.39, "Si": 0.0, "Hf": 0.58, "Be": 0.0, "Ga": 0.02}, "threshold_shift_V": 1.185, "largest_force_left_eV_per_angstrom": 0.076, "dopants": {"Be": {"effective_coordination_number": 3.3, "oxygen_bond_angstrom": 1.58, "share_of_its_oxygens_on_Si": 0.44, "share_of_its_oxygens_on_Hf": 0.78}, "Ga": {"effective_coordination_number": 3.8, "oxygen_bond_angstrom": 1.849, "share_of_its_oxygens_on_Si": 0.25, "share_of_its_oxygens_on_Hf": 0.88}}, "Si_O_Si_bridges": 41, "oxygens_on_one_Si": 15, "O_O_bonds": 0}, "structure_from_the_learned_potentials": {"cell_angstrom": [10.5, 10.5, 28.0], "elements": "O O Si Si Si O O O Si O O Si O O Si O Si O Si Si O O O O O Si O Si O O O O Si O Si Si O O Si O O O O Si O O O O O O Si O O Si O O O O O O Si O Si O Si Si O O O Si Si O O O O O O O Hf O O Hf O Hf O Hf Hf O Hf O Hf Hf O O Hf O O O Hf O O O O O O Hf O O Hf O O Hf O O Hf O Hf O Hf O Hf Hf Hf O Hf O Hf O O O Hf O O O O O O O O O Hf O O Hf O O O Be O Be O Be Ga O O Ga Be O Be O Be", "tags": "11100011100110011011101000011110000000100010011110101111001111101011100022111121112122111221121122212221122111211111211112212211121212112211111211111111111111111", "positions_angstrom": [[4.537, 9.213, 10.422], [9.724, 0.451, 10.737], [1.22, 6.73, 11.065], [5.177, 0.056, 6.88], [10.236, 8.836, 7.266], [8.065, 0.122, 8.579], [5.91, 2.014, 13.364], [1.724, 10.381, 10.546], [5.271, 7.638, 15.589], [1.141, 4.42, 7.659], [4.697, 5.555, 5.699], [1.137, 2.904, 11.631], [6.475, 8.696, 15.82], [2.021, 5.082, 5.294], [1.091, 3.98, 6.093], [7.717, 6.823, 11.984], [4.071, 7.736, 10.838], [6.965, 6.523, 6.842], [9.019, 9.958, 9.676], [4.753, 5.022, 9.452], [1.078, 5.978, 9.633], [5.476, 10.496, 8.443], [8.277, 6.676, 9.314], [4.266, 1.364, 6.481], [8.49, 2.088, 6.85], [3.159, 6.142, 5.825], [2.283, 10.496, 5.509], [5.041, 0.162, 9.99], [10.264, 3.722, 11.978], [1.347, 2.417, 10.089], [4.706, 6.633, 9.794], [9.384, 10.019, 6.47], [2.674, 8.983, 6.023], [4.204, 9.258, 6.6], [2.622, 1.268, 6.493], [8.585, 3.684, 6.506], [8.774, 4.814, 7.687], [2.877, 6.382, 7.412], [2.277, 1.15, 9.65], [6.706, 0.15, 6.274], [2.934, 7.616, 5.141], [1.292, 8.655, 6.854], [0.14, 9.637, 12.861], [8.154, 0.487, 7.001], [1.854, 2.555, 5.914], [8.195, 8.907, 10.558], [3.207, 4.588, 9.196], [7.638, 3.622, 16.09], [5.173, 4.137, 10.713], [9.471, 7.399, 7.073], [2.484, 4.909, 13.434], [7.084, 4.106, 5.915], [8.049, 2.374, 11.814], [6.925, 1.297, 12.297], [6.194, 0.69, 10.994], [7.862, 4.32, 13.422], [10.009, 3.853, 5.66], [5.543, 4.683, 8.063], [2.426, 7.765, 10.784], [10.203, 7.328, 11.24], [8.595, 7.351, 10.758], [1.583, 3.752, 14.18], [0.542, 0.132, 11.623], [2.164, 1.002, 8.053], [8.941, 3.251, 12.837], [2.068, 5.464, 8.475], [0.947, 1.484, 12.461], [3.836, 1.27, 10.062], [4.51, 7.443, 12.326], [8.352, 6.4, 7.705], [6.032, 5.204, 6.589], [10.206, 9.215, 8.846], [9.385, 3.321, 21.214], [1.879, 10.182, 20.596], [2.26, 1.729, 18.959], [8.385, 8.781, 17.386], [3.833, 8.401, 15.454], [1.387, 8.304, 14.932], [3.322, 8.582, 21.044], [4.135, 4.892, 13.033], [7.577, 4.564, 19.038], [3.42, 5.056, 16.862], [9.964, 8.666, 22.859], [5.86, 3.693, 19.886], [1.91, 1.587, 22.52], [3.091, 1.546, 20.858], [9.345, 0.278, 14.355], [4.987, 5.707, 19.996], [6.065, 2.784, 15.174], [4.139, 3.364, 21.01], [8.697, 1.403, 21.01], [0.764, 0.031, 18.968], [9.933, 6.637, 17.481], [6.821, 4.738, 21.755], [5.967, 0.093, 20.02], [4.446, 3.697, 15.665], [9.776, 7.016, 20.973], [7.223, 7.729, 22.785], [5.947, 6.602, 21.834], [3.347, 7.876, 19.154], [9.89, 10.157, 20.719], [1.515, 3.538, 20.721], [1.991, 8.634, 22.674], [6.816, 2.151, 20.739], [9.792, 6.374, 13.882], [0.636, 6.908, 22.434], [1.733, 6.797, 20.735], [4.775, 1.541, 19.234], [5.25, 7.454, 18.82], [2.402, 5.001, 18.85], [1.902, 5.013, 22.743], [3.934, 2.058, 17.456], [9.944, 3.456, 16.987], [8.486, 1.018, 16.062], [7.162, 10.377, 17.146], [2.125, 10.099, 17.529], [8.73, 5.225, 20.975], [9.01, 8.831, 14.886], [0.812, 3.346, 18.648], [2.819, 5.828, 14.856], [1.101, 6.664, 18.683], [3.034, 5.158, 21.035], [0.522, 3.37, 22.415], [10.181, 1.719, 19.234], [8.392, 8.525, 21.38], [9.906, 1.405, 22.702], [2.393, 9.933, 15.672], [10.219, 4.986, 19.231], [4.99, 6.616, 16.92], [7.39, 10.319, 21.378], [7.874, 6.19, 13.863], [9.926, 5.196, 22.755], [0.262, 8.602, 18.685], [5.407, 8.373, 20.597], [7.42, 7.008, 20.273], [4.687, 3.82, 18.117], [3.952, 6.749, 22.096], [4.318, 0.006, 21.282], [3.263, 1.262, 15.553], [5.737, 6.629, 14.391], [8.649, 5.01, 17.371], [5.675, 9.415, 18.318], [5.718, 1.363, 16.56], [0.698, 10.255, 22.308], [2.158, 3.276, 16.93], [0.771, 0.723, 15.229], [2.534, 3.667, 11.947], [8.934, 2.646, 15.912], [7.896, 6.423, 15.989], [8.018, 8.041, 16.01], [2.151, 6.699, 16.984], [4.101, 4.007, 11.747], [10.426, 8.017, 13.892], [7.656, 0.563, 18.89], [7.781, 0.226, 13.168], [1.72, 2.348, 15.241], [9.611, 8.084, 17.812], [9.347, 2.446, 14.226], [4.766, 6.308, 13.204], [1.641, 5.978, 12.463], [2.341, 7.176, 15.469]]}, "structure_after_r2SCAN": {"cell_angstrom": [10.5, 10.5, 28.0], "elements": "O O Si Si Si O O O Si O O Si O O Si O Si O Si Si O O O O O Si O Si O O O O Si O Si Si O O Si O O O O Si O O O O O O Si O O Si O O O O O O Si O Si O Si Si O O O Si Si O O O O O O O Hf O O Hf O Hf O Hf Hf O Hf O Hf Hf O O Hf O O O Hf O O O O O O Hf O O Hf O O Hf O O Hf O Hf O Hf O Hf Hf Hf O Hf O Hf O O O Hf O O O O O O O O O Hf O O Hf O O O Be O Be O Be Ga O O Ga Be O Be O Be", "tags": "11100011100110011011101000011110000000100010011110101111001111101011100022111121112122111221121122212221122111211111211112212211121212112211111211111111111111111", "positions_angstrom": [[4.55, 9.283, 10.456], [9.742, 0.511, 10.675], [1.229, 6.796, 11.006], [5.177, 0.056, 6.88], [10.236, 8.836, 7.266], [8.065, 0.122, 8.579], [5.982, 2.099, 13.303], [1.77, 10.467, 10.545], [5.39, 7.812, 15.488], [1.141, 4.42, 7.659], [4.697, 5.555, 5.699], [1.145, 3.01, 11.576], [6.595, 8.861, 15.716], [2.021, 5.082, 5.294], [1.091, 3.98, 6.093], [7.746, 6.844, 11.962], [4.063, 7.794, 10.796], [6.965, 6.523, 6.842], [9.03, 9.976, 9.666], [4.769, 5.069, 9.446], [1.062, 5.981, 9.617], [5.476, 10.496, 8.443], [8.272, 6.703, 9.307], [4.266, 1.364, 6.481], [8.49, 2.088, 6.85], [3.159, 6.142, 5.825], [2.283, 10.496, 5.509], [5.069, 0.214, 9.985], [10.281, 3.862, 11.905], [1.388, 2.495, 10.052], [4.728, 6.688, 9.772], [9.384, 10.019, 6.47], [2.674, 8.983, 6.023], [4.204, 9.258, 6.6], [2.622, 1.268, 6.493], [8.585, 3.684, 6.506], [8.774, 4.814, 7.687], [2.877, 6.382, 7.412], [2.32, 1.221, 9.635], [6.706, 0.15, 6.274], [2.934, 7.616, 5.141], [1.292, 8.655, 6.854], [0.2, 9.716, 12.801], [8.154, 0.487, 7.001], [1.854, 2.555, 5.914], [8.206, 8.949, 10.574], [3.217, 4.629, 9.222], [7.804, 3.794, 16.039], [5.208, 4.193, 10.704], [9.471, 7.399, 7.073], [2.527, 5.029, 13.382], [7.084, 4.106, 5.915], [8.091, 2.479, 11.733], [6.994, 1.379, 12.241], [6.247, 0.739, 10.963], [7.839, 4.383, 13.394], [10.009, 3.853, 5.66], [5.543, 4.683, 8.063], [2.424, 7.823, 10.657], [10.218, 7.388, 11.195], [8.614, 7.392, 10.736], [1.609, 3.913, 14.158], [0.556, 0.22, 11.569], [2.164, 1.002, 8.053], [8.964, 3.364, 12.759], [2.068, 5.464, 8.475], [0.892, 1.595, 12.406], [3.88, 1.341, 10.041], [4.424, 7.502, 12.305], [8.352, 6.4, 7.705], [6.032, 5.204, 6.589], [10.206, 9.215, 8.846], [9.546, 3.54, 21.106], [2.04, 10.401, 20.487], [2.423, 1.919, 18.843], [8.467, 8.922, 17.35], [3.959, 8.573, 15.333], [1.49, 8.464, 14.858], [3.482, 8.801, 20.935], [4.181, 4.956, 13.003], [7.742, 4.776, 18.945], [3.565, 5.259, 16.782], [10.124, 8.884, 22.75], [6.018, 3.914, 19.781], [2.071, 1.806, 22.412], [3.252, 1.764, 20.749], [9.488, 0.436, 14.272], [5.155, 5.94, 19.896], [6.241, 3.018, 15.034], [4.3, 3.583, 20.902], [8.857, 1.622, 20.901], [0.91, 0.23, 18.864], [10.094, 6.84, 17.355], [6.981, 4.957, 21.646], [6.128, 0.33, 19.916], [4.617, 3.874, 15.602], [9.937, 7.234, 20.864], [7.383, 7.947, 22.677], [6.108, 6.821, 21.725], [3.508, 8.106, 19.053], [10.051, 10.376, 20.61], [1.675, 3.756, 20.612], [2.152, 8.852, 22.566], [6.981, 2.364, 20.627], [9.836, 6.49, 13.857], [0.797, 7.127, 22.325], [1.894, 7.016, 20.627], [4.948, 1.781, 19.133], [5.412, 7.695, 18.711], [2.561, 5.226, 18.755], [2.063, 5.232, 22.635], [4.139, 2.283, 17.335], [10.122, 3.619, 16.89], [8.685, 1.176, 16.012], [7.308, 10.57, 17.04], [2.231, 10.246, 17.418], [8.89, 5.444, 20.866], [9.129, 8.998, 14.873], [0.979, 3.544, 18.546], [2.91, 5.987, 14.772], [1.245, 6.881, 18.572], [3.194, 5.377, 20.926], [0.682, 3.589, 22.306], [10.345, 1.932, 19.152], [8.553, 8.744, 21.272], [10.066, 1.624, 22.594], [2.533, 10.098, 15.567], [10.375, 5.189, 19.114], [5.116, 6.819, 16.832], [7.55, 10.537, 21.27], [7.926, 6.268, 13.839], [10.087, 5.415, 22.647], [0.38, 8.801, 18.605], [5.567, 8.592, 20.488], [7.581, 7.233, 20.172], [4.836, 4.057, 18.035], [4.112, 6.968, 21.987], [4.478, 0.225, 21.173], [3.401, 1.437, 15.5], [5.818, 6.762, 14.306], [8.825, 5.188, 17.281], [5.794, 9.66, 18.215], [5.91, 1.597, 16.438], [0.858, 10.474, 22.2], [2.327, 3.486, 16.842], [0.916, 0.892, 15.118], [2.551, 3.743, 11.928], [9.08, 2.802, 15.848], [7.987, 6.589, 15.944], [8.125, 8.208, 15.953], [2.307, 6.911, 16.893], [4.132, 4.058, 11.731], [10.496, 8.129, 13.886], [7.809, 0.768, 18.774], [7.894, 0.351, 13.121], [1.856, 2.515, 15.198], [9.74, 8.272, 17.723], [9.409, 2.589, 14.144], [4.787, 6.389, 13.174], [1.679, 6.082, 12.41], [2.46, 7.352, 15.376]]}, "run_times": ["melt and quench of 2 cells with the learned potential PET-MAD, 64 runs (161 atoms): 1,880 to 5,848 s each on 4 vCPUs (AMD EPYC, Intel Xeon).", "r²SCAN relaxation, 127 runs (161 atoms): 128 to 845 s each on 16 vCPUs (AMD EPYC, Intel Xeon).", "HSE06 single point, 4 runs (161 atoms): 317 to 617 s each on 16 vCPUs (AMD EPYC)."]}